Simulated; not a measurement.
{"formula": "RaAc2MnS5", "space_group": "I4/mcm", "property": "magnetic ordering temperature, exchange couplings and magnons", "method": {"name": "r²SCAN+rVV10 fit to collinear orders' energies, with a classical Monte Carlo", "program": "The DFT code and UppASD 6.0.2", "known_error": "On insulators in our tests, it came within a quarter of the measured ordering temperature for 8 of 17, and was mostly too high."}, "notes": ["The couplings are from the energies of collinear orders, with the relaxed crystal held. 11 runs were made, in cells of up to 36 atoms. The k-meshes have 15 to 27 points.", "The magnons are from linear spin-wave theory without anisotropy.", "The Curie–Weiss temperature is much rougher than an ordering temperature, and can have the wrong sign where couplings compete.", "A coupling's neighbours are the number of such pairs that an atom of its first site has, on average.", "With the same couplings, quantum spins S would have mean-field and Curie–Weiss temperatures (S + 1)/S times as large as these classical ones.", "For Cr, Mn, Fe and Ni, r²SCAN's couplings are about 1.2 to 2.2 times too strong (judging by Alaei et al., arXiv:2504.15764). Classical spins order too low, which partly hides that in the temperature.", "The values leave out spin–orbit coupling.", "The remaining notes are on the crystal's structure and ground state.", "Nearly all the compounds of Ra from which the hull is built are copies of like elements' compounds, so a missing competing phase is likelier than usual.", "Without a U, the gap in r²SCAN+rVV10 of a compound with moments on an open d shell can be several times too narrow.", "r²SCAN+rVV10 can choose the wrong magnetic order, or give one to a crystal that really has none."], "caution": "Some of these results are doubtful; see the notes after them.", "values": {"neel_temperature_K": 55, "mean_field_temperature_K": 80, "curie_weiss_temperature_K": -80, "model_keeps_the_order": true, "magnon_bandwidth_meV": 8.3, "fastest_magnon_speed_km_per_s": 6.5, "slowest_magnon_speed_km_per_s": 3.5, "mean_spins_with_what_they_induce_μB": {"Mn": 5.0}, "chief_couplings": [{"pair": "Mn–Mn", "distance_Å": 5.83, "neighbours": 4, "spins": "opposed", "J_meV": -2.32}, {"pair": "Mn–Mn", "distance_Å": 6.97, "neighbours": 2, "spins": "opposed", "J_meV": -5.71}]}, "structure": {"cell": {"a": 8.242, "c": 13.944}, "sites": [["Ra", "4a", 0, 0, 0.25], ["Mn", "4b", 0, 0.5, 0.25], ["Ac", "8h", 0.1625, 0.6625, 0], ["S", "4c", 0, 0, 0], ["S", "16l", 0.1494, 0.6494, 0.3627]], "relaxed_in": "r²SCAN+rVV10", "starting_structure": "a guess, made by putting other elements into another crystal's structure, with its cell estimated from like compounds, by learned potentials and a fit to DFT's volumes"}, "ground_state": {"method": "r²SCAN+rVV10", "program": "dft", "energy_above_hull_meV_per_atom": 0, "magnetic_order": "antiferromagnetic"}, "notes_on_the_results": {"notes": ["They are fitted to E = −Σ J e·e over pairs of unit vectors, so a positive J favours parallel spins. There are 4 couplings, out to 9.1 Å, which take in those of longer bonds. Of the couplings, 2 are too small to tell from none, and taken as none. The fit misses the energies by 0.72 meV per spin, where those energies span 21 meV per spin. So large a misfit could hide weak couplings that matter, so the results are rough.", "All of one atom's couplings add up to: Mn +20.7 meV. In such a sum each counts as positive where it favours this order. In the model, parallel spins lie 21 meV per spin above this order, with the structure held.", "In the model this order is stable against every small turn, so no spiral, canting or other order lies lower."]}, "run_times": {"this_property": ["r²SCAN+rVV10 single point, 2 runs (18 atoms, 3×3×3 k-mesh, spin-polarised): 1.9 to 2.6 min each on 4 vCPUs (Intel Xeon).", "r²SCAN+rVV10 single point, 9 runs (36 atoms, spin-polarised): from 33 s (18 k-points) to 2.2 min (15 k-points) on 16 vCPUs, summing to 11 min.", "UppASD, classical Heisenberg Monte Carlo temperature scan with the model's ground state and spin waves (2 spins and 6 couplings per cell, supercells of some thousands of spins): 17 s on 16 vCPUs (AMD EPYC).", "Together these used 3.3 vCPU-hours."]}}